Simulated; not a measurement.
{"formula": "Pd3Au2Bi", "space_group": "P-3m1", "property": "electric field gradients and quadrupole couplings", "method": {"name": "r²SCAN", "program": "our DFT code", "known_error": "These runs use's own PAW data, which differ from the ground state's."}, "notes": ["Spin–orbit coupling is left out, which can move the gradients at and beside Au and Bi. In our tests it moved some heavy elements' by next to nothing, and Bi's in Bi₂Se₃ by over half."], "caution": "Some of these results are doubtful; see the notes after them.", "values": {"sites": {"Pd1": {"Vzz_1e21_V_per_m2": 6.25, "asymmetry": 0.0, "isotope": "105Pd", "quadrupole_coupling_size_MHz": 99.7, "highest_NQR_line_MHz": 29.9}, "Pd2": {"Vzz_1e21_V_per_m2": -3.11, "asymmetry": 0.0, "isotope": "105Pd", "quadrupole_coupling_size_MHz": 49.6, "highest_NQR_line_MHz": 14.9}, "Au": {"Vzz_1e21_V_per_m2": -0.71, "asymmetry": 0.0, "isotope": "197Au", "quadrupole_coupling_size_MHz": 9.37, "highest_NQR_line_MHz": 4.69}, "Bi": {"Vzz_1e21_V_per_m2": 2.56, "asymmetry": 0.0, "Vzz_axis": "along c (towards a neighbouring Pd)", "isotope": "209Bi", "quadrupole_coupling_size_MHz": 26.1, "highest_NQR_line_MHz": 4.35}}}, "structure": {"cell": {"a": 4.638, "c": 5.636}, "sites": [["Pd", "1a", 0, 0, 0], ["Pd", "2d", "1/3", "2/3", 0.3431], ["Au", "2d", "1/3", "2/3", 0.8541], ["Bi", "1b", 0, 0, 0.5]], "relaxed_in": "r²SCAN", "starting_structure": "a calculated one from the Alexandria database"}, "ground_state": {"method": "r²SCAN", "program": "our DFT code", "energy_above_hull_meV_per_atom": 20, "magnetic_order": "none"}, "notes_on_the_results": {"notes": ["The gradients are for atoms at rest. Vzz is the tensor's principal value of largest size. A coupling is the size of eQVzz/h, for the isotope's tabulated quadrupole moment Q (Stone, IAEA, INDC(NDS)-0833, 2021, and for Bi arXiv:2503.19488). A site's number counts its element's sites in the structure's order.", "By Löwdin's projections in our DFT code, Bi's p orbital along the axis of Vzz holds 1.04 electrons, and the two across it 1.06 each on average. These counts move charge from anions to cations, so they compare only between sites with like neighbours, and to about 0.03 electron. In our tests an imbalance of under 0.2 electron followed the gradient poorly.", "The gradient at Pd1 and Pd2 is what is left of large parts that cancel. In our repeats of gradients over 0.3 × 10²¹ V/m² that passed our other checks, our DFT code's and VASP's sizes differed by over a quarter at 3 of 36 sites of Pd.", "The gradient at Au is less sure than the known error says. Those of linear gold(I) were 11 to 38% too small, and those of square-planar gold(III) up to 1.9 mm/s off, most of all where the measured one is near zero.", "At Pd1, Pd2 and Au, a coarser mesh of k-points may change the gradient by up to a quarter, or by 0.04 × 10²¹ V/m² where it is small."]}, "run_times": {"this_property": ["Our DFT code, r²SCAN single point with electric field gradients (6 atoms, 3,888 k-points): 37 s on 4 vCPUs (Intel Xeon).", "Our DFT code, r²SCAN single point with electric field gradients on a coarser k-mesh as a check (6 atoms, 2,112 k-points): 59 s on 4 vCPUs (Intel Xeon).", "Our DFT code, r²SCAN single point (6 atoms, 972 k-points): 20 s on 4 vCPUs (AMD EPYC).", "Together these used 7.7 vCPU-minutes."]}}